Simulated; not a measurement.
{"formula": "K2PbCu(NO2)6", "space_group": "Fmmm", "property": "dielectric response", "method": {"name": "r²SCAN finite displacements for the vibrations and the Born charges, by forces and Berry phases, and HSE06 perturbation theory for the electronic permittivity, at 0 K, in its magnetic order", "program": "dft", "known_error": "In our tests of this method on magnetic insulators in which HSE06 gave a value, most of them with a U, the electronic permittivity was typically 5% from the measured one (12 crystals, whose mean errors reached 10%), and the static one typically 7% (15, many measured at room temperature, whose mean errors reached 21%)."}, "notes": ["Perturbation theory here doesn't take r²SCAN with spin, so the electronic permittivity is HSE06's, on the same structure.", "The indices and the reflectance, at normal incidence, hold well below the gap and above the vibrations, and the polarisability is by Clausius and Mossotti's relation. A single permittivity is a mean over directions, and the single index and the reflectance follow from the mean electronic permittivity. The principal indices are listed lowest first, and the birefringence is their spread.", "Tensors have x along a and y in the plane of a and b, and a Born tensor is that of the atom at its site's listed position, with a row for each direction of the field. An element's sites are numbered in the structure's order.", "The listed frequencies are harmonic, at Γ and transverse, with each degenerate set given once. Stability away from Γ wasn't calculated.", "The values leave out spin–orbit coupling.", "The remaining notes are on the crystal's structure and ground state.", "r²SCAN can choose the wrong magnetic order, or give one to a crystal that really has none."], "caution": "Some of these results are doubtful; see the notes after them.", "structure": {"cell": {"a": 10.452, "b": 10.48, "c": 10.989}, "sites": [["K", "8f", 0.25, 0.25, 0.25], ["Pb", "4a", 0, 0, 0], ["Cu", "4b", 0, 0, 0.5], ["N", "8g", 0.3057, 0, 0], ["N", "8h", 0, 0.3055, 0], ["N", "8i", 0, 0, 0.2899], ["O", "16m", 0, 0.1016, 0.2303], ["O", "16n", 0.2451, 0, 0.0971], ["O", "16o", 0.1021, 0.245, 0]], "relaxed_in": "r²SCAN", "starting_structure": "a measured one from the Crystallography Open Database"}, "values": {"static_permittivity": 10.6, "electronic_permittivity": 2.9, "ionic_permittivity": 7.66, "refractive_index": 1.7, "principal_refractive_indices": [1.639, 1.73, 1.737], "birefringence": 0.097, "reflectance_below_the_gap": 0.068, "electronic_polarisability_Å3_per_formula_unit": 27.9, "static_permittivity_tensor": [[10.2, 0, 0], [0, 9.27, 0], [0, 0, 12.2]], "electronic_permittivity_tensor": [[3.02, 0, 0], [0, 2.99, 0], [0, 0, 2.69]], "born_charges_e": [{"site": "K", "mean": 1.3, "tensor": [[1.3, 0, 0], [0, 1.29, 0], [0, 0, 1.29]]}, {"site": "Pb", "mean": 3.32, "tensor": [[3.44, 0, 0], [0, 3.39, 0], [0, 0, 3.11]]}, {"site": "Cu", "mean": 1.51, "tensor": [[1.28, 0, 0], [0, 1.23, 0], [0, 0, 2.02]]}, {"site": "N1", "mean": 1.33, "tensor": [[1.64, 0, 0], [0, 0.13, 0], [0, 0, 2.23]]}, {"site": "N2", "mean": 1.23, "tensor": [[2.38, 0, 0], [0, 1.68, 0], [0, 0, -0.39]]}, {"site": "N3", "mean": 0.7, "tensor": [[-0.1, 0, 0], [0, 2.17, 0], [0, 0, 0.02]]}, {"site": "O1", "mean": -1.01, "tensor": [[-0.28, 0, 0], [0, -1.64, 0.58], [0, -0.23, -1.12]]}, {"site": "O2", "mean": -1.29, "tensor": [[-1.99, 0, 0.13], [0, -0.27, 0], [0.56, 0, -1.59]]}, {"site": "O3", "mean": -1.18, "tensor": [[-1.52, 0.42, 0], [0.18, -1.89, 0], [0, 0, -0.14]]}], "infrared_active_frequencies_cm-1": [59, 65, 69, 92, 97, 98, 102, 104, 108, 121, 147, 157, 171, 184, 205, 258, 259, 264, 301, 382, 414, 829, 834, 836, 1293, 1337, 1343, 1349, 1363, 1368], "permittivity_that_each_adds": [1.48, 0.59, 0.77, 1.27, 1.14, 0.54, 0.54, 0.08, 0.04, 0.41, 0.0, 0.0, 0.16, 0.01, 0.07, 0.1, 0.17, 0.0, 0.07, 0.0, 0.01, 0.0, 0.02, 0.02, 0.05, 0.02, 0.05, 0.02, 0.02, 0.03], "other_optical_frequencies_cm-1": [60, 66, 66, 71, 73, 79, 81, 82, 97, 103, 108, 140, 146, 163, 167, 172, 187, 195, 236, 256, 267, 275, 369, 407, 834, 834, 852, 1320, 1335, 1354, 1377, 1381, 1390], "highest_polar_longitudinal_frequency_cm-1": 1396}, "measured": ["Measured on K2PbCu(NO2)6 (Fm-3): refractive index 1.8 (at 589 nm)."], "ground_state": {"method": "r²SCAN", "program": "dft", "energy_above_hull_meV_per_atom": 138, "magnetic_order": "ferromagnetic", "kind_of_order_is_decided_in_this_method": false}, "notes_on_the_results": {"notes": ["Of the 7.66 that the ions add to the mean permittivity, 1.48 comes from the vibration at 59 cm⁻¹ (kinetic energy 82% K), 1.27 from that at 92 cm⁻¹ (49% Pb, 23% N and 23% O) and 1.14 from that at 97 cm⁻¹ (51% Pb, 26% O and 13% N). The polar vibrations' mean frequency, weighted by what each adds and taken over inverse squares, is 82 cm⁻¹.", "The lowest optical vibration's kinetic energy is 82% K, and the highest one's 54% N and 46% O.", "Where the gap without exact exchange is narrow or closed, as it is here, HSE06's electronic permittivity can be far off.", "The structure's symmetry forbids piezoelectricity.", "For comparison, the crystal was relaxed again and calculated wholly in PBEsol, with a U of 7 eV on Cu. Its volume there is 1.2% larger. Its gap on the k-mesh is then 0.29 eV. That gives a mean electronic permittivity of 4.68 and a static one of 16.6, with the lowest vibration at 43 cm⁻¹. That relaxation, and any run in PBEsol with phonons or Berry phases, count in this record's times, but not in its values.", "The remaining notes are on the crystal's structure and ground state.", "The crystal's relaxation began in space group Fm-3 with 22 atoms in the primitive cell, and didn't keep that symmetry.", "The magnetic order is undecided, since the lowest states are too close to rank with confidence. The spins lie 7.4 Å or more apart and hardly couple, so they would be paramagnetic at all but the lowest temperatures.", "Without a U, the gap in r²SCAN of a compound with moments on an open d shell can be several times too narrow."]}, "run_times": {"this_property": ["r²SCAN finite-difference Γ-point phonons with their ground state, 2 runs (22 atoms, spin-polarised): 5.8 min (5×5×5 k-mesh) and 44 min (8×8×8 k-mesh) on 16 vCPUs.", "r²SCAN single point with Berry-phase polarisation, 28 runs (22 atoms, 5×5×5 k-mesh, spin-polarised): 11 to 66 s each on 16 vCPUs, summing to 14 min.", "HSE06 single point (22 atoms, 3×3×3 k-mesh, spin-polarised): 42 s on 16 vCPUs (Intel Xeon).", "HSE06 DFPT permittivity and Born charges with their ground state (22 atoms, 3×3×3 k-mesh, further k-points of its own for the field's response, spin-polarised): 3.1 min on 32 vCPUs (AMD EPYC).", "PBEsol+U single point, 4 runs (22 atoms, spin-polarised): from 6 s (16 k-points, light settings) to 14 s (3×3×3 k-mesh) on 4 vCPUs (AMD EPYC), summing to 40 s.", "PBEsol+U single point (22 atoms, 128 k-points, spin-polarised): 13 s on 16 vCPUs (AMD EPYC).", "PBEsol+U search for the lowest filling of the orbitals, 2 runs (22 atoms, 2×2×2 k-mesh, spin-polarised, light settings): 5 to 40 s each on 4 vCPUs (AMD EPYC).", "PBEsol+U relaxation, 2 runs (22 atoms, spin-polarised): 14 s (5×5×5 k-mesh, 2 steps) and 22 s (4×4×4 k-mesh, 7 steps) on 16 vCPUs (AMD EPYC).", "PBEsol+U single point with band energies, 3 runs (22 atoms, 5×5×5 k-mesh, spin-polarised): from 11 s (bands at 10 k-points) to 21 s (bands at 90 k-points) on 16 vCPUs (AMD EPYC), summing to 45 s.", "PBEsol+U DFPT Γ-point phonons, permittivity and Born charges with their ground state (22 atoms, 5×5×5 k-mesh, 8×8×8 k-mesh for the field's response in a reduced basis, spin-polarised): 56 min on 16 vCPUs (Intel Xeon).", "PBEsol+U DFPT Γ-point phonons with their ground state (22 atoms, 8×8×8 k-mesh, spin-polarised): 6.2 min on 16 vCPUs (AMD EPYC).", "Together these used 36 vCPU-hours."]}}